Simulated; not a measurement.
{"material": "amorphous SiO₂/largely crystalline HfO₂ with an oxide layer of 75% Sr and 25% Ga", "family": "dipole layers between amorphous silica and largely crystalline hafnia", "design": {"dopant": "Sr", "codopant": "Ga", "share": 25}, "added_cations_1e14_per_cm2": {"Ga": 1.81, "Sr": 5.44}, "method": "Learned potentials made this structure. NEP89 quenched the two films, and PET-MAD relaxed them, and then, with every mass set to 25 u, melted the middle of the stack at 5000 K, held it at 3200 K for 4.5 ps, cooled it to 1400 K in 9 ps and then to 100 K, and relaxed it. r²SCAN at 500 eV (PAW, Γ point, dipole correction) then relaxed it for up to 12 steps, towards 0.12 eV/Å. Atoms tagged 0 stayed where the potentials put them, and those tagged 2 moved as one body. The undoped stacks' and crystalline oxides' values were calculated beforehand in the DFT code, with the same PAW files. A threshold shift is the vacuum step of a blank, which is the same stack with a layer of HfO₂, less this stack's.", "check_against_measurements": "This method missed its check: for six elements, differences between mean shifts were 0.32 V off, where 0.25 was allowed and predicting no change gives 0.44. That supports a large change's direction, and not its size. The other quantities are unchecked. No measured shift was compared for Ga. Measured with Sr alone, in other stacks: the most negative of five caps of unknown dose (Kirsch et al., Applied Physics Letters, 2008), whose shifts were 0.25 to 0.6 V in size (Sivasubramani et al., VLSI Symposium 2007).", "limits": "There is no silicon channel, gate metal or fixed charge, and the layer was put at the interface by hand. The potentials have no explicit long-range electrostatics. PET-MAD's energies favour large dipoles more than r²SCAN's do, so it probably exaggerates differences between layers. The slab's free faces can set its gap. The melt's height is fixed by an assumed volume for each oxide, which the added thickness mostly repeats.", "note": "This is one small glass. Its step scatters from glass to glass by 0.6 to 1.2 V, depending on the layer, so only the mean of many is a prediction. A state's shares are as the DFT code divides it among the atoms, and another division would give other shares.", "zero_of_the_shifts": "The blank only adds HfO₂ to HfO₂, which should shift nothing, yet its vacuum step lies 0.26 ± 0.05 V from that of the stack with no layer, for an unknown cause. So the zero of these shifts is unsure by about that much, and those from the blank were mostly more negative than the measured ones.", "threshold_shift_of_all_cells_V": {"mean": -0.777, "standard_error": 0.074, "cells": 128, "mean_from_the_stack_with_no_layer": -0.512}, "r2SCAN": {"vacuum_step_hafnia_less_silica_eV": 0.193, "slab_gap_eV": 4.063, "highest_filled_state_shares": {"O": 0.94, "Si": 0.0, "Hf": 0.06, "Sr": 0.0, "Ga": 0.0}, "lowest_empty_state_shares": {"O": 0.65, "Si": 0.18, "Hf": 0.05, "Sr": 0.08, "Ga": 0.04}, "threshold_shift_V": -0.647, "largest_force_left_eV_per_angstrom": 0.065, "dopants": {"Ga": {"effective_coordination_number": 3.94, "oxygen_bond_angstrom": 1.86, "share_of_its_oxygens_on_Si": 0.62, "share_of_its_oxygens_on_Hf": 0.38}, "Sr": {"effective_coordination_number": 5.32, "oxygen_bond_angstrom": 2.545, "share_of_its_oxygens_on_Si": 0.6, "share_of_its_oxygens_on_Hf": 0.53}}, "Si_O_Si_bridges": 41, "oxygens_on_one_Si": 14, "O_O_bonds": 0}, "structure_from_the_learned_potentials": {"cell_angstrom": [10.5, 10.5, 29.0], "elements": "O O Si Si Si O O O Si O O Si O O Si O Si O Si Si O O O O O Si O Si O O O O Si O Si Si O O Si O O O O Si O O O O O O Si O O Si O O O O O O Si O Si O Si Si O O O Si Si O O O O O O O Hf O O Hf O Hf O Hf Hf O Hf O Hf Hf O O Hf O O O Hf O O O O O O Hf O O Hf O O Hf O O Hf O Hf O Hf O Hf Hf Hf O Hf O Hf O O O Hf O O O O O O O O O Hf O O Hf Sr O Sr Sr O Sr O Sr Ga O Sr O O O O O Ga", "tags": "11100011100110011011101000011110000000100010011110101111001111101011100022111121112122111221121122212221122111211111211112212211121212112211111211111111111111111", "positions_angstrom": [[3.327, 9.102, 12.529], [10.497, 1.216, 9.254], [0.17, 6.1, 10.9], [5.177, 0.056, 6.814], [10.236, 8.836, 7.2], [8.065, 0.122, 8.513], [0.996, 2.935, 13.049], [2.132, 10.325, 10.35], [7.497, 10.113, 11.498], [1.141, 4.42, 7.594], [4.697, 5.555, 5.634], [2.197, 2.578, 12.081], [7.485, 1.704, 15.107], [2.021, 5.082, 5.229], [1.091, 3.98, 6.027], [0.874, 6.398, 12.377], [3.84, 9.287, 14.167], [6.965, 6.523, 6.777], [9.438, 10.482, 9.38], [4.741, 3.974, 9.246], [1.26, 6.247, 9.626], [5.476, 10.496, 8.377], [7.881, 6.713, 9.14], [4.266, 1.364, 6.415], [8.49, 2.088, 6.784], [3.159, 6.142, 5.759], [2.283, 10.496, 5.444], [5.861, 1.28, 9.417], [10.016, 4.688, 10.98], [1.853, 2.442, 10.466], [6.924, 2.343, 8.95], [9.384, 10.019, 6.404], [2.674, 8.983, 5.957], [4.204, 9.258, 6.535], [2.622, 1.268, 6.427], [8.585, 3.684, 6.441], [8.774, 4.814, 7.621], [2.877, 6.382, 7.346], [1.648, 1.136, 9.512], [6.706, 0.15, 6.208], [2.934, 7.616, 5.075], [1.292, 8.655, 6.789], [0.705, 9.821, 12.444], [8.154, 0.487, 6.935], [1.854, 2.555, 5.849], [8.935, 0.128, 10.883], [3.224, 4.6, 9.174], [4.251, 7.73, 14.537], [3.442, 3.644, 12.357], [9.471, 7.399, 7.007], [4.406, 3.905, 13.682], [7.084, 4.106, 5.85], [7.548, 3.466, 11.745], [2.187, 10.191, 12.002], [6.292, 0.531, 10.88], [7.265, 6.142, 11.677], [10.009, 3.853, 5.594], [5.543, 4.683, 7.997], [1.506, 7.193, 14.603], [9.589, 7.33, 10.884], [7.994, 7.191, 10.678], [5.676, 4.758, 13.129], [0.144, 6.732, 13.89], [2.164, 1.002, 7.987], [6.538, 4.664, 11.718], [2.068, 5.464, 8.41], [2.781, 1.113, 12.509], [4.539, 2.344, 9.49], [5.222, 10.144, 14.358], [8.352, 6.4, 7.64], [6.032, 5.204, 6.524], [10.206, 9.215, 8.781], [9.359, 3.268, 22.28], [1.853, 10.128, 21.661], [7.77, 4.277, 20.361], [5.828, 8.336, 17.609], [7.959, 10.019, 13.067], [7.34, 9.688, 19.746], [3.296, 8.529, 22.11], [2.297, 9.966, 18.635], [4.732, 5.364, 20.821], [8.995, 1.125, 16.367], [9.937, 8.612, 23.925], [5.864, 3.55, 21.052], [1.884, 1.534, 23.586], [3.064, 1.492, 21.923], [6.579, 10.209, 17.954], [3.008, 7.782, 20.101], [3.988, 4.788, 18.872], [4.113, 3.31, 22.076], [8.67, 1.349, 22.075], [0.509, 10.394, 19.8], [5.777, 3.76, 18.969], [6.794, 4.684, 22.82], [5.871, 10.406, 21.041], [2.324, 1.163, 16.824], [9.75, 6.962, 22.039], [7.196, 7.675, 23.851], [5.921, 6.548, 22.9], [8.023, 5.079, 17.261], [9.864, 10.103, 21.785], [1.488, 3.484, 21.786], [1.964, 8.58, 23.74], [6.892, 1.852, 21.312], [2.477, 8.19, 16.93], [0.61, 6.855, 23.5], [1.707, 6.744, 21.801], [1.976, 1.685, 19.975], [3.856, 8.371, 18.42], [2.216, 4.954, 19.858], [1.876, 4.959, 23.809], [10.062, 4.904, 16.74], [1.588, 5.081, 16.495], [7.87, 9.806, 16.505], [7.785, 3.565, 18.497], [4.621, 1.684, 20.337], [8.703, 5.172, 22.041], [2.58, 9.914, 14.889], [0.534, 3.277, 19.977], [7.754, 1.624, 17.964], [1.431, 9.986, 16.585], [3.007, 5.105, 22.101], [0.496, 3.317, 23.48], [5.152, 0.906, 17.021], [8.366, 8.472, 22.446], [9.879, 1.352, 23.768], [3.551, 1.255, 18.48], [10.229, 5.106, 20.542], [10.345, 6.382, 18.108], [7.363, 10.265, 22.444], [2.868, 6.45, 15.878], [9.9, 5.142, 23.821], [10.301, 10.458, 15.186], [5.38, 8.32, 21.663], [7.46, 6.859, 21.4], [9.867, 1.632, 20.352], [3.925, 6.695, 23.161], [4.291, 10.453, 22.348], [9.95, 2.911, 15.865], [4.771, 10.037, 19.213], [0.819, 6.684, 19.857], [10.484, 8.478, 19.77], [3.343, 3.198, 17.985], [0.671, 10.202, 23.374], [6.922, 8.361, 14.851], [3.559, 4.994, 14.547], [3.342, 6.554, 12.465], [9.196, 3.383, 13.528], [5.406, 4.694, 10.555], [8.914, 3.146, 9.722], [9.492, 7.877, 13.862], [7.955, 7.256, 18.918], [5.71, 1.263, 15.235], [7.248, 8.598, 10.938], [2.015, 2.928, 15.403], [4.615, 2.595, 14.555], [9.93, 5.487, 14.659], [4.038, 6.31, 17.636], [9.928, 3.568, 18.347], [10.363, 0.2, 17.85], [9.812, 9.676, 13.577]]}, "structure_after_r2SCAN": {"cell_angstrom": [10.5, 10.5, 29.0], "elements": "O O Si Si Si O O O Si O O Si O O Si O Si O Si Si O O O O O Si O Si O O O O Si O Si Si O O Si O O O O Si O O O O O O Si O O Si O O O O O O Si O Si O Si Si O O O Si Si O O O O O O O Hf O O Hf O Hf O Hf Hf O Hf O Hf Hf O O Hf O O O Hf O O O O O O Hf O O Hf O O Hf O O Hf O Hf O Hf O Hf Hf Hf O Hf O Hf O O O Hf O O O O O O O O O Hf O O Hf Sr O Sr Sr O Sr O Sr Ga O Sr O O O O O Ga", "tags": "11100011100110011011101000011110000000100010011110101111001111101011100022111121112122111221121122212221122111211111211112212211121212112211111211111111111111111", "positions_angstrom": [[3.32, 9.17, 12.441], [10.483, 1.221, 9.217], [0.137, 6.165, 10.818], [5.177, 0.056, 6.814], [10.236, 8.836, 7.2], [8.065, 0.122, 8.513], [0.962, 3.062, 12.938], [2.124, 10.371, 10.319], [7.465, 10.146, 11.474], [1.141, 4.42, 7.594], [4.697, 5.555, 5.634], [2.171, 2.653, 12.008], [7.5, 1.771, 14.975], [2.021, 5.082, 5.229], [1.091, 3.98, 6.027], [0.844, 6.412, 12.288], [3.843, 9.338, 14.066], [6.965, 6.523, 6.777], [9.437, 10.483, 9.378], [4.737, 3.996, 9.249], [1.262, 6.298, 9.578], [5.476, 10.496, 8.377], [7.861, 6.737, 9.119], [4.266, 1.364, 6.415], [8.49, 2.088, 6.784], [3.159, 6.142, 5.759], [2.283, 10.496, 5.444], [5.839, 1.298, 9.404], [9.927, 4.783, 10.822], [1.824, 2.498, 10.398], [6.892, 2.347, 8.883], [9.384, 10.019, 6.404], [2.674, 8.983, 5.957], [4.204, 9.258, 6.535], [2.622, 1.268, 6.427], [8.585, 3.684, 6.441], [8.774, 4.814, 7.621], [2.877, 6.382, 7.346], [1.626, 1.167, 9.491], [6.706, 0.15, 6.208], [2.934, 7.616, 5.075], [1.292, 8.655, 6.789], [0.665, 9.856, 12.366], [8.154, 0.487, 6.935], [1.854, 2.555, 5.849], [8.904, 0.185, 10.865], [3.219, 4.615, 9.18], [4.235, 7.779, 14.433], [3.44, 3.692, 12.254], [9.471, 7.399, 7.007], [4.389, 3.969, 13.587], [7.084, 4.106, 5.85], [7.511, 3.506, 11.697], [2.152, 10.248, 11.969], [6.263, 0.573, 10.866], [7.285, 6.198, 11.652], [10.009, 3.853, 5.594], [5.543, 4.683, 7.997], [1.488, 7.244, 14.483], [9.586, 7.424, 10.822], [7.992, 7.246, 10.644], [5.662, 4.839, 13.072], [0.124, 6.766, 13.791], [2.164, 1.002, 7.987], [6.537, 4.734, 11.682], [2.068, 5.464, 8.41], [2.71, 1.185, 12.473], [4.533, 2.37, 9.5], [5.226, 10.188, 14.243], [8.352, 6.4, 7.64], [6.032, 5.204, 6.524], [10.206, 9.215, 8.781], [9.361, 3.326, 22.12], [1.855, 10.187, 21.502], [7.78, 4.327, 20.204], [5.832, 8.414, 17.403], [7.918, 10.031, 13.03], [7.347, 9.746, 19.595], [3.297, 8.587, 21.95], [2.314, 10.025, 18.496], [4.733, 5.429, 20.668], [9.011, 1.174, 16.265], [9.939, 8.671, 23.765], [5.875, 3.618, 20.914], [1.885, 1.592, 23.426], [3.066, 1.551, 21.764], [6.584, 10.293, 17.815], [3.031, 7.833, 19.94], [3.986, 4.852, 18.719], [4.114, 3.369, 21.916], [8.672, 1.408, 21.916], [0.517, 10.456, 19.672], [5.77, 3.825, 18.826], [6.796, 4.743, 22.661], [5.872, 10.47, 20.899], [2.311, 1.213, 16.69], [9.752, 7.021, 21.879], [7.198, 7.734, 23.691], [5.923, 6.607, 22.74], [7.994, 5.14, 17.086], [9.866, 10.162, 21.625], [1.49, 3.543, 21.627], [1.966, 8.639, 23.58], [6.883, 1.913, 21.176], [2.43, 8.226, 16.822], [0.612, 6.913, 23.34], [1.709, 6.802, 21.641], [1.975, 1.753, 19.812], [3.854, 8.441, 18.27], [2.214, 5.015, 19.688], [1.878, 5.018, 23.649], [10.041, 4.965, 16.618], [1.572, 5.143, 16.388], [7.883, 9.863, 16.381], [7.758, 3.64, 18.341], [4.616, 1.731, 20.186], [8.705, 5.23, 21.881], [2.576, 9.954, 14.778], [0.521, 3.336, 19.835], [7.746, 1.686, 17.83], [1.42, 10.035, 16.465], [3.009, 5.163, 21.941], [0.497, 3.375, 23.321], [5.158, 0.986, 16.87], [8.368, 8.53, 22.286], [9.881, 1.41, 23.608], [3.555, 1.324, 18.327], [10.235, 5.167, 20.392], [10.306, 6.456, 17.963], [7.365, 10.324, 22.284], [2.844, 6.507, 15.772], [9.902, 5.201, 23.661], [10.301, 10.518, 15.07], [5.382, 8.378, 21.503], [7.457, 6.921, 21.233], [9.868, 1.69, 20.201], [3.927, 6.754, 23.002], [4.293, 10.511, 22.188], [9.962, 2.954, 15.765], [4.789, 10.097, 19.048], [0.827, 6.734, 19.708], [10.514, 8.537, 19.624], [3.355, 3.27, 17.812], [0.673, 10.26, 23.214], [6.842, 8.337, 14.879], [3.522, 5.051, 14.43], [3.308, 6.618, 12.366], [9.147, 3.383, 13.484], [5.411, 4.765, 10.516], [8.876, 3.109, 9.735], [9.468, 7.902, 13.774], [7.985, 7.35, 18.769], [5.727, 1.32, 15.093], [7.226, 8.648, 10.865], [2.003, 2.994, 15.299], [4.622, 2.657, 14.444], [9.921, 5.508, 14.538], [4.052, 6.377, 17.489], [9.897, 3.648, 18.217], [10.363, 0.267, 17.724], [9.768, 9.697, 13.506]]}, "run_times": ["melt and quench of 2 cells with the learned potential PET-MAD, 64 runs (161 atoms): 2,079 to 7,228 s each on 4 vCPUs (AMD EPYC, Intel Xeon).", "r²SCAN relaxation, 128 runs (161 atoms): 100 to 903 s each on 16 vCPUs (AMD EPYC, Intel Xeon).", "HSE06 single point, 4 runs (161 atoms): 386 to 603 s each on 16 vCPUs (AMD EPYC)."]}